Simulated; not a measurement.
{"formula": "GaNbO4", "space_group": "C2/m", "property": "vacancy", "of": {"defect": "Ga vacancy", "charge": 0}, "method": {"name": "r²SCAN supercell, relaxed in a fixed cell", "program": "dft", "known_error": "In 25 pure metals the vacancy's energy was 0.3 eV from the measured one on average and up to 1.1 eV off, and five vacancies other than O's in compounds with a gap were 0.2 to 1.1 eV too low; no alloy or metallic compound was checked, and of magnetic compounds only two oxides, whose O vacancies were 0.3 and 0.9 eV too high."}, "notes": ["It is in a supercell of 96 atoms that repeats every 10.1 Å.", "In the compound the chemical potential of Ga is at most its element's, and wherever it is lower, the vacancy costs less by as much.", "Only the neutral defect was calculated, though in a crystal with a gap a charged one may cost less.", "The remaining notes are on the crystal's structure and ground state.", "In a wide-gap oxide of Ti, V, Nb, Ta, Mo or W, the gap in r²SCAN is typically 0 to 15% below the measured edge of absorption, by our tests."], "caution": "Some of these results are doubtful; see the notes after them.", "values": {"formation_energy_with_its_atom_put_in_its_element_eV": 9.57, "the_same_with_no_atom_moved_eV": 11.58, "element_as": "α-Ga (space group Cmce)", "change_of_net_moment_muB": 1.0}, "structure": {"cell": {"a": 12.491, "b": 3.795, "c": 6.622, "beta": 107.9}, "sites": [["Ga", "4i", 0.1976, 0, 0.316], ["Nb", "4i", 0.1035, 0, 0.7323], ["O", "4i", 0.0543, 0, 0.3649], ["O", "4i", 0.1379, 0, 0.0162], ["O", "4i", 0.259, 0, 0.6454], ["O", "4i", 0.3621, 0, 0.2979]], "relaxed_in": "r²SCAN", "starting_structure": "a measured one from the Crystallography Open Database"}, "ground_state": {"method": "r²SCAN", "program": "dft", "energy_above_hull_meV_per_atom": 0, "magnetic_order": "none"}, "notes_on_the_results": {"notes": ["Relaxing moves the nearest atoms: 6 O by between 0.30 Å inwards and 0.28 Å outwards. That counts only the distance from the site, and the whole move is up to 1.01 Å. The distances that shorten by 0.4 Å or more, to under 3.6 Å, are 1 O–O from 2.81 to 1.30 Å, 1 Nb–O from 3.87 to 3.20 Å, 1 Nb–O from 4.42 to 3.43 Å and 1 O–O from 3.39 to 2.97 Å.", "The crystal's gap in r²SCAN is 4.05 eV, and the vacancy leaves 3.0 electrons in it, about 0.4 eV above the valence band, and 1.0 electrons in it, about 0.8 eV above the valence band, and 1.0 empty states in it, about 1.8 eV above the valence band, and 2.0 empty states in it, about 3.7 eV above the valence band. Further empty levels lie down to about 0.3 eV under the conduction band, and further filled levels lie up to about 0.2 eV above the valence band.", "Many real oxides, nitrides and halides trap a hole on one or two anions beside a cation's vacancy, and a functional without exact exchange tends to spread it. So such a vacancy's empty levels may lie much deeper in the gap, and nothing here shows that it is a shallow acceptor.", "A learned potential (PET-OMat) gave DFT its first guess. It also pushed the atoms around this vacancy to look for other minima, and the lowest that it reached in that way led DFT to the form that counts. Such a search can miss a still lower one. Four further starting structures for DFT had a new bond between two of the vacancy's anions. Those gave no clearly lower form. Also relaxed: the same site from a starting structure with bonded anions, 0.51 eV higher (its largest move is O's 1.26 Å and its shortest new contact is O–O at 1.34 Å); the same site from a starting structure with bonded anions, 0.64 eV higher (its largest move is O's 1.58 Å, its shortest new contact is O–O at 1.33 Å and its highest filled level lies about 0.6 eV above the valence band); the same site from a starting structure with bonded anions, 0.90 eV higher (its largest move is O's 1.51 Å, its shortest new contact is O–O at 1.30 Å and its highest filled level lies about 0.7 eV above the valence band); the same site from its first guess, 0.95 eV higher.", "The remaining notes are on the crystal's structure and ground state.", "The crystal's relaxation began in space group C2 with 12 atoms in the primitive cell, and ended within 0.03 Å of the higher symmetry of space group C2/m."]}, "run_times": {"this_property": ["The learned potential PET-OMat, relaxations of a supercell with a vacancy (95 atoms, 1 defect position): 65 s on 16 vCPUs (Intel Xeon).", "r²SCAN relaxation in a fixed cell, 13 runs (9 k-points): from 55 s (95 atoms, 6 steps) to 3.1 min (95 atoms, spin-polarised, 11 steps) on 16 vCPUs, summing to 26 min.", "r²SCAN single point, 15 runs (95 atoms, spin-polarised): from 51 s (9 k-points) to 95 s (18 k-points) on 16 vCPUs (AMD EPYC), summing to 17 min.", "r²SCAN single point, 2 runs (12 atoms): 11 s (144 k-points) and 13 s (72 k-points) on 4 vCPUs (AMD EPYC).", "Together these used 12 vCPU-hours.", "Its runs, timed or not, include those on the perfect crystal, but not any shared ones behind its element's energy."]}}